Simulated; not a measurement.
{"what": "the O 1s and Si 2p XPS lines at a defect", "defect": "a dangling bond on Si, backed by two O and one Si", "passivant": "O", "place": "1.4 Å into the amorphous SiO₂ from interface 1, Si(110) under SiO₂", "stack": "SiO₂ on Si(110)", "model": "The clean cell has 231 atoms and is 10.9 × 11.5 Å in the plane. It repeats 19 Å of Si and 12 Å of amorphous SiO₂, with no vacuum. In the plane the Si has r²SCAN's lattice constant (a = 5.444 Å). The film is one small, fully bonded network of about 2.3 g/cm³, which stands in for the glass. The channel's atoms with one, two and three bonds to O number 10, 1 and 0 at interface 1, and 10, 0 and 0 at interface 2. The cell is one of 48 networks that were annealed by switching bonds under a model of springs, with six H atoms on chosen sorts of site. The learned potential PET-MAD relaxed the lowest, and r²SCAN chose among eight for a low energy, a clean gap, a small field in the channel and a usual density. The cell was aged until 47 anneals and pushes with PET-MAD proposed nothing that r²SCAN put 0.01 eV lower. r²SCAN then relaxed its atoms and its period. A real interface has many local structures, and this is only one.", "method": "XPS binding energies by ΔSCF in VASP 6.6.1, with plane waves to 420 eV and PAW potentials, in the screened hybrid HSE06, the meta-GGA r²SCAN and the GGA PBEsol, each self-consistent. A binding energy is the total energy with one core electron taken from one atom, less the ground state's, with the atoms held. The valence electrons relax about the hole. The hole is spherical and has no spin, and the other core electrons are frozen, so there are no multiplets, spin–orbit splittings, satellites or widths. The structures were relaxed beforehand in our DFT code's HSE06. The runs have the one k-point (¼, ¼, ¼). The electron leaves the cell, and the hole's periodic images are removed by this study's own solution of Komsa and Pasquarello's model, with the layers' calculated optical permittivities. That leaves a lone hole at its nearest interface, with the thick layer on each side going on for ever, and with any layer of under 8.5 Å between them as it is. No layer has free carriers. The defect has the lowest form that a search found near its site, from starts that were built by rule or proposed by learned potentials. It's named as it was built, and its bonds show what it became. Only a few of the added and near atoms have a hole. Most near ones were picked for a bond to an added atom or for the largest change of their potential in our DFT code, so they aren't typical. Each charge has the spin that a search for lower electronic states found in our DFT code, and keeps it with the hole. Of the charges that stayed at the defect, those given are up to three that HSE06 has lowest as the Fermi level crosses the gap of Si, with the one at its top, and the neutral one of a bare O vacancy. None under −4 was tried, and those over +4 only for some impurities and added protons. The defect's own images are removed by that model too, with static permittivities, and its cell is lined up with the clean stack at the far atoms. The PAW files are H, O and Si_GW. VASP's warning from BRMIX comes once, as a charged cell's run starts from neutral atoms' densities, and is harmless there. Where mixing didn't settle, a run went on by direct minimisation, and any error from FEXCP is that first try's.", "known_errors": "Against measurements, this study's HSE06 values (r²SCAN's at metals) were off on average by 0.32 eV (28.4%) in 55 shifts of atoms at interfaces or defects (with the right sign in 50 of the 51 of 0.3 eV or more), 0.33 eV (12.1%) in 16 shifts between layers (with the right sign in 16 of the 16 of 0.3 eV or more) and 0.42 eV (42% of a typical shift of 1 eV) in 38 lines counted from another element's or from a metal's Fermi level. Our marks are 25% with nine right signs in ten for each of the first two groups, and 0.5 eV for the third. By those, the first misses. Without GeO₂'s values, whose miss led us to change Ge's PAW file, the first group was 0.29 eV (26.6%) off, and the first misses. 49 more measured values have no calculated one. A measured peak's assignment to a bonding is itself often inferred, and some were measured on another shell, as Ga's and Ge's 3d. Of the shifts in the first two groups, O's 12 were 0.50 eV (32.1%) off; Si's 36 were 0.20 eV (10.8%) off. As a test of the frozen core, HSE06's shifts between gas molecules were set against all-electron ΔSCF in PySCF: O 1s was, on average over 15 shifts, 0.02 eV (1%) off; Si 2p was, on average over 5 shifts, 0.26 eV (12%) too large. In r²SCAN, a cell of twice the area moved six shifts in three clean stacks by up to 0.04 eV (4% of a shift of 1 eV), and a 4 × 4 mesh of k-points by up to 0.01. A shift between two layers includes this model's interface dipole. Its error can only be judged from the band offsets, which have the functional's own error too. In our DFT code's HSE06 its barrier for holes from Si into amorphous SiO₂, as a mean over its interfaces, is 0.91 eV (20%) under the median of 4 laboratories' measurements. Over this study's defects the size checks average 0.02, 0.03 and 0.07 eV at charges 0, ±1 and ±2 (about 9, 3 and 6% of the initial-state changes), though far-reaching forms have none. At ±3 and ±4, where few have one, the correction for the defect's images averages 0.4 eV (25%). No higher charge has one, so those are the least sure. ", "conventions": "A shift is positive where the binding energy is higher, and counts from a layer's mean line in the clean stack: O 1s from that of the amorphous SiO₂ and Si 2p from that of the Si. A mean line is that of the layer's regular inner atoms, with their mean initial state and the mean screening of up to three of them. A shift's initial-state part is that of the core's Kohn–Sham level in the ground state, and its final-state part is the rest, which comes from how the hole is screened. Each binding energy is calculated as a difference from the same line in a gas, and put on an absolute scale by the measured O 1s at 539.9 eV in H₂O (as given in Huang, J. Chem. Theory Comput., 20, 7990, 2024) and Si 2p at 107.3 eV in SiH₄ (as given in Ozaki, arXiv:1607.05544, 2016). A shift uses no measured value. The valence edge of Si is its bulk's, at the layer's middle in the clean stack, in each functional's own bands, and a crystal's includes spin–orbit coupling. Its distance from this cell's last filled level is our DFT code's, with r²SCAN's for PBEsol. A measurement from the Fermi level is higher by that level's height over the edge. An IAO charge is an atom's charge in our DFT code's intrinsic atomic orbitals, in HSE06, without the hole. Atoms keep their numbers in the clean stack. A depth counts from the plane that divides two layers, which an interface's own atoms can lie on either side of. Both interfaces are Si(110) under SiO₂. Added atoms follow the last. A change is an atom's binding energy with the defect, less its own in the clean stack. Places in Å count from the defect's centre, with z across the layers. In the model of the images the defect is three Gaussian charges of either sign, at that centre and 4 Å above and below it, which add up to its own and are fitted to the far atoms' levels.", "mean_lines_of_the_clean_stack": [{"line": "Si 2p", "layer": "Si", "inner_atoms": 72, "of_which_a_hole_counts_in_the_mean": 1, "shift_eV": "the zero", "Si 2p binding energy from the valence edge of Si, eV": {"HSE06": 99.14, "r²SCAN": 99.28, "PBEsol": 99.59}, "standard_deviation_of_their_initial_state_shifts_in_PBEsol_eV": 0.04, "slope_of_the_layer's_initial_state_shifts_along_z_in_PBEsol_eV_per_nm": 0.02, "part of the line that is screening by the other layers, in the continuum model, eV": 0.02}, {"line": "Si 2p", "layer": "amorphous SiO₂", "inner_atoms": 17, "of_which_a_hole_counts_in_the_mean": 3, "shift_eV": {"HSE06": 3.9, "r²SCAN": 4.02, "PBEsol": 3.65}, "Si 2p binding energy from the valence edge of Si, eV": {"HSE06": 103.04, "r²SCAN": 103.3, "PBEsol": 103.24}, "standard_deviation_of_their_initial_state_shifts_in_PBEsol_eV": 0.13, "slope_of_the_layer's_initial_state_shifts_along_z_in_PBEsol_eV_per_nm": 0.04, "part of the line that is screening by the other layers, in the continuum model, eV": -0.26}, {"line": "O 1s", "layer": "amorphous SiO₂", "inner_atoms": 34, "of_which_a_hole_counts_in_the_mean": 3, "shift_eV": "the zero", "O 1s binding energy from the valence edge of Si, eV": {"HSE06": 532.06, "r²SCAN": 532.38, "PBEsol": 532.55}, "standard_deviation_of_their_initial_state_shifts_in_PBEsol_eV": 0.11, "slope_of_the_layer's_initial_state_shifts_along_z_in_PBEsol_eV_per_nm": 0.04, "part of the line that is screening by the other layers, in the continuum model, eV": -0.22}], "the_same_atoms_in_the_clean_stack": [{"atom": "Si122", "place": "1.4 Å into the amorphous SiO₂ from interface 1", "bonds_angstrom": {"H123": 1.473, "O228": 1.619, "O189": 1.627, "Si113": 2.337}, "iao_charge": 1.2, "Si 2p shift, eV": {"HSE06": 1.9, "r²SCAN": 1.99, "PBEsol": 1.74}, "parts_of_PBEsol's_shift_eV": {"initial_state": 0.55, "final_state": 1.19}}, {"atom": "O163", "place": "4.5 Å into the amorphous SiO₂ from interface 1", "bonds_angstrom": {"Si130": 1.632, "Si139": 1.639}, "bond_angles_degrees": [114], "iao_charge": -0.91, "O 1s shift, eV": {"HSE06": 0.05, "r²SCAN": 0.03, "PBEsol": 0.02}, "parts_of_PBEsol's_shift_eV": {"initial_state": 0.14, "final_state": -0.12}}], "with_the_defect": [{"charge": "−1", "net_spin_moment_mu_B": 0, "Fermi levels at which our DFT code's HSE06 has it lowest of the charges that stayed at the defect, in eV over the valence edge of Si where that layer comes nearest, in a gap of 1.13 eV": [0.0, 1.13], "place": "1.8 Å into the amorphous SiO₂ from interface 1", "new_bonds_angstrom": {"Si122–O232": 1.6, "Si130–O232": 1.61, "Si139–O224": 1.78}, "broken_bonds_angstrom": {"Si130–O224": 2.97}, "atoms_with_a_hole": [{"atom": "O232", "which": "added", "place": "2.2 Å into the amorphous SiO₂ from interface 1", "bonds_angstrom": {"Si122": 1.596, "Si130": 1.612}, "bond_angles_degrees": [160], "iao_charge": -0.92, "O 1s shift, eV": {"HSE06": -1.13, "r²SCAN": -1.12, "PBEsol": -1.07}, "parts_of_PBEsol's_shift_eV": {"initial_state": -0.65, "final_state": -0.42}}, {"atom": "Si122", "which": "bonded to the added O", "place": "1.4 Å into the amorphous SiO₂ from interface 1", "bonds_angstrom": {"O232": 1.596, "O228": 1.61, "O189": 1.619, "Si113": 2.341}, "iao_charge": 1.51, "Si 2p shift, eV": {"HSE06": 2.14, "r²SCAN": 2.23, "PBEsol": 1.97}, "parts_of_PBEsol's_shift_eV": {"initial_state": 0.64, "final_state": 1.33}, "change_eV": {"HSE06": 0.24, "r²SCAN": 0.24, "PBEsol": 0.23}, "parts_of_PBEsol's_change_eV": {"initial_state": 0.09, "final_state": 0.14}}, {"atom": "O163", "which": "3.2 Å from the defect's centre", "place": "4.3 Å into the amorphous SiO₂ from interface 1", "bonds_angstrom": {"Si130": 1.6, "Si139": 1.681}, "bond_angles_degrees": [124], "iao_charge": -0.92, "O 1s shift, eV": {"HSE06": -1.61, "r²SCAN": -1.59, "PBEsol": -1.52}, "parts_of_PBEsol's_shift_eV": {"initial_state": -1.31, "final_state": -0.21}, "change_eV": {"HSE06": -1.66, "r²SCAN": -1.63, "PBEsol": -1.55}, "parts_of_PBEsol's_change_eV": {"initial_state": -1.45, "final_state": -0.1}}], "near_atoms_angstrom": {"O232": [-0.69, -0.02, 0.39], "Si122": [0.7, 0.02, -0.39], "O189": [1.52, -1.3, 0.07], "O228": [1.47, 1.38, -0.01], "Si130": [-1.78, -0.36, 1.53], "Si113": [0.06, 0.14, -2.64], "O202": [-1.48, -1.84, 2.13], "O163": [-1.76, 0.86, 2.56], "O175": [-3.22, -0.46, 0.82], "O205": [-1.99, -2.34, -1.54], "O193": [-2.12, 2.35, -1.34], "Si157": [2.35, -2.54, -0.52], "Si154": [2.07, 2.83, -0.36], "Si117": [-1.1, -1.89, -2.85], "H129": [0.87, 1.68, 3.11], "Si118": [-1.22, 2.15, -2.69], "O186": [1.39, -3.5, -1.42], "O226": [3.48, -1.9, -1.47], "Si142": [-4.43, 0.39, 0.21]}, "PBEsol's initial-state changes of the near atoms' lines, with no hole, eV": {"Si122 2p": 0.09, "O189 1s": -0.29, "O228 1s": -0.23, "Si130 2p": -1.22, "Si113 2p": -0.09, "O202 1s": -0.81, "O163 1s": -1.45, "O175 1s": -0.93, "O205 1s": -0.23, "O193 1s": -0.31, "Si157 2p": -0.22, "Si154 2p": -0.2, "Si117 2p": -0.14, "Si118 2p": -0.15, "O186 1s": -0.16, "O226 1s": -0.27, "Si142 2p": -0.77}}], "agreement_of_the_functionals_on_the_changes": {"margin": 0.1, "all methods": {"on_each_atom's_sign": {"agree": 2, "disagree": 0}, "on_each_pair's_order": {"agree": 1, "disagree": 0}}, "r²SCAN against HSE06": {"on_each_atom's_sign": {"agree": 2, "disagree": 0}, "on_each_pair's_order": {"agree": 1, "disagree": 0}, "mean_difference": 0.015, "mean_absolute_difference_as_percent_of_the_mean_size": 1.6, "mean_absolute_difference_in_changes_between_atoms_as_percent_of_their_mean_size": 1.6}, "PBEsol against HSE06": {"on_each_atom's_sign": {"agree": 2, "disagree": 0}, "on_each_pair's_order": {"agree": 1, "disagree": 0}, "mean_difference": 0.05, "mean_absolute_difference_as_percent_of_the_mean_size": 6.3, "mean_absolute_difference_in_changes_between_atoms_as_percent_of_their_mean_size": 6.3}}, "median minutes for one hole on 32 CPUs, with each functional starting from the last one's orbitals": {"PBEsol": 3.2, "r²SCAN": 4.2, "HSE06": 13.3}, "run_times": ["single points of the ground state in VASP, in PBEsol, then r²SCAN, then HSE06, 2 runs (231 atoms): 1,434 to 1,689 s each on 32 vCPUs (AMD EPYC).", "single points with a core hole in VASP, in PBEsol, then r²SCAN, then HSE06, 12 runs (231 atoms): 803 to 1,592 s each on 32 vCPUs (AMD EPYC, Intel Xeon)."]}